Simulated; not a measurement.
{"formula": "Ba5Sr2Ca5", "space_group": "C2/m", "property": "electric field gradients and quadrupole couplings", "method": {"name": "r²SCAN", "program": "dft", "known_error": "In our tests on 74 crystals, none a known magnet or with a U, 83 quadrupole couplings lay typically 10% from the measured ones, but small ones can be far off, and in four salts with nearly degenerate d orbitals Fe's Mössbauer splittings were mostly 1.6 to 3 times too large."}, "caution": "Some of these results are doubtful; see the notes after them.", "structure": {"cell": {"a": 14.576, "b": 6.674, "c": 14.161, "beta": 109.93}, "sites": [["Ba", "2a", 0, 0, 0], ["Ba", "4i", 0.0904, 0, 0.7536], ["Ba", "4i", 0.1691, 0, 0.4977], ["Sr", "4i", 0.4158, 0, 0.7603], ["Ca", "2d", 0, 0.5, 0.5], ["Ca", "4i", 0.2556, 0, 0.2509], ["Ca", "4i", 0.3263, 0, 0.0065]], "relaxed_in": "r²SCAN", "starting_structure": "a calculated one from the Alexandria database"}, "values": {"sites": null}, "ground_state": {"method": "r²SCAN", "program": "dft", "energy_above_hull_meV_per_atom": 36, "magnetic_order": "antiferromagnetic", "kind_of_order_is_decided_in_this_method": false}, "notes_on_the_results": {"notes": ["The run for the nuclei lost most of the crystal's weak moments, so its values aren't those of the magnetic state.", "The gradients are for atoms at rest. Vzz is the tensor's principal value of largest size, in 10²¹ V/m², and η its asymmetry. C_Q is the size of eQVzz/h, for ¹³⁷Ba, which has spin 3/2 and Q = +236 mb (Stone, IAEA, INDC(NDS)-0833, 2021). A site's number counts its element's sites in the structure's order. None is given as a value, since a gradient at Ba didn't settle.", "At Ba1, Vzz = +6.03 and η = 0.01, so ¹³⁷Ba has C_Q = 34.4 MHz and its NQR line at 17.2 MHz. A coarser mesh of k-points changes it by 8%.", "At Ba2, Vzz = +3.46 and η = 0.39, so ¹³⁷Ba has C_Q = 19.7 MHz and its NQR line at 10.1 MHz. A coarser mesh of k-points changes it by 14%.", "The gradient at Ba3 didn't settle, since its Vzz of about −1.37 changes by 0.48 on a coarser mesh of k-points.", "Vzz at other sites: Sr −0.34, Ca1 −0.63, Ca2 +0.20, Ca3 −0.60. Vzz at Sr and Ca is unsure, since it changes much with the k-points.", "At another element's site that isn't called unsure, a coarser mesh of k-points may change the gradient by up to a quarter, or by 0.04 × 10²¹ V/m² where it is small.", "The remaining notes are on the crystal's structure and ground state.", "The magnetic order is undecided, since the lowest states are too close to rank with confidence. Only some starts reach its moments, and DFT often gives such a metal moments that the real one lacks, so this one's may not be real."]}, "run_times": {"this_property": ["r²SCAN single point with electric field gradients (24 atoms, 160 k-points, spin-polarised): 7.4 min on 32 vCPUs (AMD EPYC).", "r²SCAN single point with electric field gradients, 2 runs (24 atoms, 80 k-points, spin-polarised): 55 to 65 min each on 16 vCPUs (AMD EPYC).", "Together these used 36 vCPU-hours."]}}